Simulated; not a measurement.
{"title": "On Cu(111) with an adatom, one Cu atom takes 1 I and then 1 PMe₃", "sort": "ligands on a metal's adatom", "process": "A model of a step in thermal atomic layer etching. Materials and reagents are varied systematically, so this pair needn't be a known or workable etch.", "surface": "Cu(111) with an adatom. The reacting atom is the added Cu. It starts with 3 Cu as neighbours.", "notation": "Each energy is that of its equation's right side less the left, so it's negative where energy is released. What isn't in square brackets is a gas. PMe₃ is trimethylphosphine.", "series": [{"series": "On a face-centred cubic metal's (111) face with an adatom, a metal atom takes 1 I and then 1 PMe₃", "what_changes": "the metal", "here": "Cu"}], "method": {"slab": "The slab was cut from the crystal at r²SCAN+rVV10's lattice, with 3 atomic layers, of which the lowest is held at the bulk's places. One further atom sits where the crystal would go on. For this record DFT relaxed all but the 25 held atoms of the slab's 76 (Cu₇₆), in a periodic cell of 12.59 by 12.59 Å at 60° (1.37 nm²) that is 25 Å high.", "dft": "Plane-wave PAW DFT in our DFT code, with a cutoff of 570 eV (around which the plane waves fade out), a 3×3 mesh of k-points centred on Γ, Gaussian smearing of 0.1 eV and a dipole correction. Each gas is one molecule in a box, at the same cutoff. Structures were converged on r²SCAN+rVV10's own forces, to 0.03 eV/Å unless a doubt says otherwise, by our optimiser, in which a learned potential only chooses the next point. Each energy is then a single point with a search for lower electronic states, magnetic ones included. The values in rev-vdW-DF2 and RPBE are such single points on r²SCAN+rVV10's structures, and not those methods' own minima or saddles. RPBE has no dispersion term, so can put a state that dispersion binds, as it does a large adsorbed molecule, far too high.", "search": "Each changed surface was searched with the potential PET-MAD-S 1.6, learned from r²SCAN without spin, with D3(BJ) added, in 144 relaxations from random starts, short hot dynamics and ligands placed anew. The lowest forms were then annealed and ranked again by a second learned potential, for further starts. Only forms in which every ligand is whole and bonded to the reacting atom, and no other metal atom has moved by over 1.6 Å, were counted. Each ligand also had to be no more than 0.3 Å further from the adatom than from the terrace. Molecules' shapes and spins were searched with the learned potential OrbMol-v2. DFT relaxed the lowest one or few of each, and its own lowest is given. A lower form may exist.", "crystal": "The bulk crystal is Cu in the space group Fm-3m, relaxed in r²SCAN+rVV10, with a 22×22×22 mesh of k-points."}, "known_errors": ["This sort of step hasn't been checked against measurements on surfaces.", "A search with twice the effort and another seed led DFT to a form of one of the changed surfaces over 0.1 eV lower in 11 of 46 repeated cases (by up to 1.33 eV). Those repeats were made without any deeper search. On halides, slabs with 1.5 to 2.1 times the atoms changed 12 cases' energies by 0.076 eV on average (2.1% of their mean size), and by at most 0.22. VASP, on the same structures and where it found the same total moments, changed 26 cases' energies by 0.035 eV on average (1.3% of their mean size), and by at most 0.18. A finer k-mesh changed 24 cases' energies by 0.007 eV on average (0.2% of their mean size), and by at most 0.08.", "Molecules and crystals passed our check of the changes between like cases, against measured or tabulated enthalpies, which include the vibrations that these energies lack. r²SCAN+rVV10's mean errors, with their shares of the enthalpies' mean size, were 0.17 eV (5%) for 19 sublimations of halides, 0.10 eV (9%) for 13 gaseous dimers and adducts, 0.31 eV (33%) for 9 gas reactions that each exchange two to four F for Cl (half of it from InF₃ alone) and 0.33 eV (35%) for 4 reactions that form gaseous acetylacetonates. In the first two groups its values mostly lie above the enthalpies. On r²SCAN+rVV10's structures the four shares were 4, 8, 50 and 52% in HSE06-D3(BJ); 11, 10, 39 and 46% in rev-vdW-DF2; 43, 42, 41 and 53% in RPBE; 4, 5, 35 and 24% in ωB97M-V.", "Energies are electronic ones, extrapolated to no smearing, with no zero-point, thermal or entropy terms and no spin–orbit coupling. They hold for this slab and coverage, and the slab's size wasn't varied for this case.", "These are differences between minima. No barrier was calculated, nor any decomposition of the ligands, and each gas is the one written molecule, though some would condense or form larger ones."], "values": [{"quantity": "energy to take up the last ligand", "definition": "[the surface with 1 I on its Cu atom] + PMe₃ → [the surface with 1 I and 1 PMe₃ on its Cu atom]", "eV": {"r²SCAN+rVV10": -1.99, "rev-vdW-DF2": -1.73, "RPBE": -1.01}, "agreement": "The 2 methods with dispersion agree on the sign, and span 0.26 eV, or 13% of r²SCAN+rVV10's value. RPBE, without dispersion, has the same sign as r²SCAN+rVV10."}, {"quantity": "energy for the atom to leave with its ligands", "definition": "[the surface with 1 I and 1 PMe₃ on its Cu atom] → [the surface without its Cu atom] + CuI(PMe₃)", "eV": {"r²SCAN+rVV10": 2.56, "rev-vdW-DF2": 2.07, "RPBE": 0.68}, "agreement": "The 2 methods with dispersion agree on the sign, and span 0.49 eV, or 19% of r²SCAN+rVV10's value. RPBE, without dispersion, has the same sign as r²SCAN+rVV10."}, {"quantity": "energy of the whole removal from this site", "definition": "[the starting surface] + HI + PMe₃ → [the surface without its Cu atom] + CuI(PMe₃) + 0.5 H₂", "eV": {"r²SCAN+rVV10": -1.44, "rev-vdW-DF2": -1.37, "RPBE": -1.52}, "agreement": "The 2 methods with dispersion agree on the sign, and span 0.07 eV, or 5% of r²SCAN+rVV10's value. RPBE, without dispersion, has the same sign as r²SCAN+rVV10."}, {"quantity": "energy of the whole removal from the bulk crystal", "definition": "[one Cu atom's share of the bulk crystal] + HI + PMe₃ → CuI(PMe₃) + 0.5 H₂", "eV": {"r²SCAN+rVV10": -0.47, "rev-vdW-DF2": -0.54, "RPBE": -0.8}, "agreement": "The 2 methods with dispersion agree on the sign, and span 0.07 eV, or 15% of r²SCAN+rVV10's value. RPBE, without dispersion, has the same sign as r²SCAN+rVV10."}], "states": {"about": "All of these are r²SCAN+rVV10's, unless a key names another method. An atom's number is its place in the cell, and a bonded neighbour is any atom within about 1.3 times the sum of the covalent radii. Where a molecule has no bound empty level, its LUMO is a state of its box. A d band's centre is taken from 10 eV below the Fermi level to 5 eV above. The dipole is the whole cell's, and is positive where its positive end is on top. Numbers differ from state to state. Positions are those of the reacting atom, its ligands and their bonded neighbours, or of the atoms around a vacancy, with the vacuum along +z.", "each": [{"state": "the starting surface", "formula": "Cu₇₆", "bonded_neighbours_Å": {"Cu76": "Cu64 2.35, Cu68 2.35, Cu63 2.36"}, "bonds_that_tie_it_to_the_surface_Å": {"Cu76": [2.35, 2.35, 2.36]}, "bader_charges_e": {"Cu76": 0.03}, "work_function_eV": 4.63, "d_band_centres_from_the_fermi_level_eV": {"Cu76": -1.97}, "dipole_e_Å": 0.21, "positions_Å": "Cu63 7.53 4.35 10.07; Cu64 10.09 4.35 10.07; Cu68 8.81 6.57 10.07; Cu76 8.82 5.09 11.90"}, {"state": "the surface with 1 I on its Cu atom", "formula": "Cu₇₆I", "other_starts_relaxed_by_dft_lie_higher_by_eV": [0.0, 0.05, 0.07], "bonded_neighbours_Å": {"Cu76": "Cu63 2.34, Cu64 2.39, Cu68 2.40, I77 2.57"}, "bonds_that_tie_it_to_the_surface_Å": {"Cu76": [2.34, 2.39, 2.4]}, "ligands'_bonds_to_metal_atoms_Å": ["I: I77–Cu58 2.91, I77–Cu59 2.73, I77–Cu76 2.57"], "rise_from_its_starting_place_Å": -0.01, "bader_charges_e": {"Cu76": 0.16, "I77": -0.33}, "work_function_eV": 4.68, "d_band_centres_from_the_fermi_level_eV": {"Cu76": -2.26}, "dipole_e_Å": 0.15}, {"state": "the surface with 1 I and 1 PMe₃ on its Cu atom", "formula": "Cu₇₆PC₃H₉I", "other_starts_relaxed_by_dft_lie_higher_by_eV": [0.0, 0.01, 0.02], "bonded_neighbours_Å": {"Cu76": "P78 2.19, Cu59 2.41, Cu63 2.42, Cu64 2.50, I77 2.65"}, "bonds_that_tie_it_to_the_surface_Å": {"Cu76": [2.41, 2.42, 2.5]}, "ligands'_bonds_to_metal_atoms_Å": ["I: I77–Cu55 2.79, I77–Cu59 2.91, I77–Cu60 2.76, I77–Cu76 2.65", "PMe₃: P78–Cu76 2.19"], "rise_from_its_starting_place_Å": 0.11, "bader_charges_e": {"Cu76": 0.18, "I77": -0.35, "P78": 1.79, "sum over the ligands": -0.12}, "work_function_eV": 3.66, "d_band_centres_from_the_fermi_level_eV": {"Cu76": -2.63}, "dipole_e_Å": 0.9, "positions_Å": "Cu55 10.07 -0.03 10.12; Cu59 8.79 2.18 10.06; Cu60 11.35 2.19 10.13; Cu63 7.53 4.39 10.07; Cu64 10.06 4.39 10.07; Cu76 8.72 3.58 12.02; I77 10.17 1.42 12.50; P78 7.94 4.77 13.69; C79 8.45 4.21 15.35; C80 8.39 6.53 13.67; C81 6.12 4.79 13.78; H82 8.00 4.84 16.13; H83 9.54 4.26 15.43; H84 8.14 3.18 15.50; H85 7.98 7.04 14.54; H86 8.00 6.99 12.76; H87 9.48 6.63 13.66; H88 5.73 5.25 12.87; H89 5.74 3.78 13.84; H90 5.79 5.36 14.65"}, {"state": "PMe₃", "formula": "PC₃H₉", "bader_charges_e": {"P1": 1.6}}, {"state": "the surface without its Cu atom", "formula": "Cu₇₅", "work_function_eV": 4.79, "dipole_e_Å": 0.0}, {"state": "CuI(PMe₃)", "formula": "CuPC₃H₉I", "bonded_neighbours_Å": {"Cu1": "P3 2.12, I2 2.37"}, "bader_charges_e": {"Cu1": 0.25, "I2": -0.53, "P3": 1.81}, "homo_lumo_gap_eV": {"r²SCAN+rVV10": 4.35}, "positions_Å": "Cu1 8.01 7.44 9.53; I2 6.46 6.34 10.95; P3 9.41 8.42 8.27; C4 8.81 8.82 6.60; C5 10.02 10.02 8.88; C6 10.95 7.49 7.94; H7 9.58 9.32 6.01; H8 7.94 9.47 6.67; H9 8.51 7.90 6.09; H10 10.74 10.46 8.18; H11 10.51 9.88 9.85; H12 9.18 10.70 9.01; H13 11.45 7.28 8.88; H14 10.70 6.54 7.47; H15 11.61 8.06 7.29"}, {"state": "HI", "formula": "HI", "bonded_neighbours_Å": {"H1": "I2 1.61"}, "bader_charges_e": {"H1": -0.06, "I2": 0.06}}, {"state": "H₂", "formula": "H₂", "bonded_neighbours_Å": {"H1": "H2 0.74"}, "bader_charges_e": {"H1": 0.0, "H2": 0.0}}]}, "run_times": ["r²SCAN+rVV10 relaxation in our DFT code, with the learned potential PET-MAD choosing the steps, 10 runs (75 to 90 atoms): 156 to 682 s each on 16 vCPUs (AMD EPYC, Intel Xeon).", "r²SCAN+rVV10 single point in our DFT code, with a search for lower electronic states, 10 runs (75 to 90 atoms): 777 to 2,188 s each on 16 vCPUs (AMD EPYC, Intel Xeon).", "rev-vdW-DF2 single point in our DFT code, with a search for lower electronic states, 4 runs (75 to 90 atoms): 453 to 592 s each on 16 vCPUs (AMD EPYC, Intel Xeon).", "RPBE single point in our DFT code, with a search for lower electronic states, 4 runs (75 to 90 atoms): 317 to 671 s each on 16 vCPUs (AMD EPYC, Intel Xeon).", "search for low forms with the learned potential PET-MAD and D3(BJ), 3 runs (75 to 90 atoms): 655 to 1,073 s each on 16 vCPUs (AMD EPYC, Intel Xeon).", "anneals by molecular dynamics, and relaxations with a learned potential, and not DFT, 3 runs (75 to 90 atoms): 102 to 128 s each on one shared H100.", "search for a molecule's low forms with the learned potential OrbMol-v2, 4 runs (2 to 15 atoms): 9 to 50 s each on 8 vCPUs (AMD EPYC).", "r²SCAN+rVV10 relaxation of a molecule in our DFT code, with the learned potential OrbMol-v2 choosing the steps, 4 runs (2 to 15 atoms): 10 to 50 s each on 16 vCPUs (AMD EPYC).", "r²SCAN+rVV10 single point of a molecule in our DFT code, with a search for lower electronic states, 4 runs (2 to 15 atoms): 37 to 111 s each on 8 vCPUs (AMD EPYC).", "rev-vdW-DF2 single point of a molecule in our DFT code, with a search for lower electronic states, 4 runs (2 to 15 atoms): 16 to 52 s each on 8 vCPUs (AMD EPYC).", "RPBE single point of a molecule in our DFT code, with a search for lower electronic states, 4 runs (2 to 15 atoms): 8 to 32 s each on 8 vCPUs (AMD EPYC).", "r²SCAN+rVV10 single point of the bulk crystal in our DFT code, with a search for lower electronic states (1 atoms): 5 s on 16 vCPUs (AMD EPYC).", "rev-vdW-DF2 single point of the bulk crystal in our DFT code, with a search for lower electronic states (1 atoms): 6 s on 16 vCPUs (AMD EPYC).", "RPBE single point of the bulk crystal in our DFT code, with a search for lower electronic states (1 atoms): 5 s on 16 vCPUs (AMD EPYC)."]}